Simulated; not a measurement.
{"formula": "ZnRh2Se4", "space_group": "Fd-3m", "property": "orbital make-up of the electronic states", "method": {"name": "r²SCAN, with Löwdin's projections of the states", "program": "our DFT code", "known_error": "In our tests on 61 crystals, our DFT code and VASP agreed within 0.05 eV on a centre and 1 point on a share nine times in ten, but another choice of orbitals often changes a share by 10 to 60% of itself, and typically moves a centre by 0.1 eV, or by 0.3 for an early metal's d and 0.7 for a metal's p."}, "notes": ["Our DFT code projects the states on free atoms' orbitals, made orthogonal by Löwdin's method, and our own script averages over energy, so counts and shares are approximate.", "A shell's centre is the mean energy of the middle 80% of its filled states, over all its element's atoms, and its marks are the means around their 10% and 90% points. Its count includes its share of the bonds, so a formally empty shell has one too.", "In our tests against measurement (in arXiv:1505.05245 and arXiv:2007.11150), r²SCAN put the d states of Zn and Cd 1.6 to 3.2 eV too high.", "Energies are from the valence-band top, and states are counted down to −12 eV, or −17 for Zn 3d and Se 4p. A shell may have gaps between its marks, so its centre is a mean and needn't be a level. Weight in a distant band can pull a mark far out, and the centre too.", "The shares of the highest filled and the lowest empty state are means over any states that are degenerate with them. Those within 0.3 eV can differ, since a flatter band nearby can outweigh that state.", "The rest of the states lies in shells that aren't named, such as most elements' outer s, or in no orbital, as between the atoms. Most metals' empty p shells aren't projected on, so their neighbours' counts and shares take in part of that weight.", "These states are calculated without spin–orbit coupling, which would split Se 4p."], "values": {"filled_shells": {"Zn 3d": {"electrons_per_atom": 10.0, "centre_eV": -7.12, "lower_mark_eV": -7.3, "upper_mark_eV": -6.7}, "Rh 4d": {"electrons_per_atom": 7.9, "centre_eV": -2.44, "lower_mark_eV": -4.7, "upper_mark_eV": -0.8}, "Se 4p": {"electrons_per_atom": 4.5, "centre_eV": -3.34, "lower_mark_eV": -5.7, "upper_mark_eV": -0.7}}, "shares_within_0.3_eV_of_the_valence_band_top_percent": {"Se 4p": 65, "Rh 4d": 32, "Zn 3d": 1, "the rest": 2}, "shares_within_0.3_eV_of_the_conduction_band_bottom_percent": {"Rh 4d": 51, "Se 4p": 27, "the rest": 23}, "shares_of_the_highest_filled_state_percent": {"Se 4p": 61, "Rh 4d": 36, "Zn 3d": 1, "the rest": 2}, "shares_of_the_lowest_empty_state_percent": {"Rh 4d": 55, "Se 4p": 19, "the rest": 26}}, "structure": {"origin_choice": 2, "cell": {"a": 10.454}, "sites": [["Zn", "8a", 0.125, 0.125, 0.125], ["Rh", "16d", 0.5, 0.5, 0.5], ["Se", "32e", 0.2623, 0.2623, 0.2623]], "relaxed_in": "r²SCAN", "starting_structure": "a calculated one, made by putting other elements into a structure from the Materials Project or the Crystallography Open Database and relaxing it with the learned potential PET-OMat"}, "ground_state": {"method": "r²SCAN", "program": "our DFT code", "energy_above_hull_meV_per_atom": 5, "magnetic_order": "none"}, "notes_on_the_results": {"notes": ["The remaining notes are on the crystal's structure and ground state.", "At its size, the gap in r²SCAN is typically 20 to 40% too narrow, by our tests, and can be under half the real one."]}, "run_times": {"this_property": ["Our DFT code, r²SCAN single point with density of states (14 atoms, 5×5×5 k-mesh, 9×9×9 k-mesh for the density of states): 12 s on 16 vCPUs (AMD EPYC)."]}}